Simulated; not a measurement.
{"property": "hyperfine couplings of a paramagnetic defect, as ESR and ENDOR would see them", "host": "α-Al₂O₃", "formula": "Al2O3", "defect": "C on a site of O", "symbol": "C_O", "charge": 0, "spin_S": "1", "method": "Every coupling is calculated by DFT, and not measured, in the plane-wave PAW program VASP 6.6.1 (a patched build), with the tensors as in Szász, Hornos, Marsman and Gali (Phys. Rev. B 88, 075202). Each is under its method's name: the screened hybrid HSE06; DD-PBE0, an unscreened hybrid with a share of 1/ε∞ = 0.322 of exact exchange (with ε∞ from r²SCAN in our DFT code); the meta-GGA r²SCAN; or the GGA PBEsol. With less exact exchange a trapped carrier tends to spread further. The cell has 190 sites, on r²SCAN's lattice from our DFT code, with the Γ point alone, a cutoff of 400 eV and the PAW files Al_GW, C and O. The starting structure and the spin came from an earlier search over sites, shapes and spins, in r²SCAN and HSE06 in our DFT code. HSE06 relaxed it at that spin, aiming at forces under 0.05 eV/Å. Each method was then made self-consistent at that one structure and spin, from HSE06's orbitals. The contact term includes VASP's perturbative term for the core's polarisation at C and O, which VASP finds with a GGA's potential in every method. It leaves out the frozen core's polarisation at Al. The calculation is scalar-relativistic, with no spin–orbit coupling, and so has no g shift and no orbital term. It has no vibrations either. Nuclear spins, moments and abundances are from EasySpin's table, after Stone (IAEA INDC(NDS)-0658 and 0650).", "lab_check": "For nuclei other than transition-metal guests' own, the method passed its check against 73 measured couplings of 45 centres: HSE06's median error in a coupling's size was 7%, with 65 within 30%. DD-PBE0's was 7%, r²SCAN's 10% and PBEsol's 19%. HSE06's median error in 16 measured quadrupole couplings' sizes was 8%, and 58 of 71 centres had the point group of their source's model. Signs weren't checked, and many of the measured values were read from abstracts or from others' tables. Another 8 measured centres have no finished calculation.", "known_error": "In tests in HSE06 on a few centres, the largest coupling of the atom with the most spin changed by up to 7% in a cell twice as large (5 centres, in SiC, AlN, Si₃N₄ and HfO₂), by up to 3% with a higher cutoff and finer grids (9 centres), and by under 1% when relaxed further (10). In the first two of those tests, weaker couplings changed by up to 11% and 6%. All of those were at the Γ point. For five more centres in smaller cells of InGaZnO₄, In₂O₃ and ZnO, three of them at a mean-value point, the higher cutoff and finer grids changed none by over 4%. In narrower gaps the spin reaches further, and the errors are larger: for Se⁺ in Si, in PBEsol, 512 sites on a mesh changed the nearest Si's coupling by about 20%, and a weaker one by over a factor of two. Each PAW file was tested on a few small radicals or free ions, against all-electron X2C in PySCF in the same functional, with the coupling's operator by our own code. Each isotope below has VASP's error in a for the worst test with s-like spin, and for the worst with pure p or d spin, whose a comes from polarisation alone, where there was such a test. Those errors are percentages of the all-electron HSE06 value, and a positive one lies on the side away from zero. With p or d spin, much of r²SCAN's and PBEsol's difference from HSE06 in a is this error in the core's treatment, so b and the atoms' spins compare the functionals more fairly. The field gradients weren't tested in that way. Quadrupole couplings of B, Zn, Ga, Ge and In may be somewhat off. Searching 61 defects again, with three times the random moves, found a lower state at 7 of their 183 stable charges (4%).", "definitions": "Couplings are for H = S·A·I, with the state's whole spin S, and include the sign of the isotope's magnetic moment. The isotropic part a is the contact term. The axial part b is half of the dipolar principal value of largest size, so an axial tensor has a + 2b along its axis and a − b across it. At g = 2, 28.0 MHz splits a line by 1 mT. Vzz is the electric field gradient's principal value of largest size, and η is |Vxx − Vyy|/|Vzz|. In the methods other than HSE06, b and Vzz are from the principal values whose axes lie nearest to HSE06's. An atom's spin is the net spin, in electrons, of all the space that is nearer to it than to any other atom, so a vacancy's is shared among its neighbours. The parts by angular momentum are those within its PAW sphere, which misses much of a diffuse orbital and can take in some of a neighbour's. Places are in Å from the defect's middle. They and the axes are in the Cartesian frame of the primitive cell below. A small v is a vacancy.", "notes": ["Another state, with S = 0, was relaxed too, and in HSE06 lies 0.24 eV above this one.", "The quadrupole coupling of Al may be somewhat too small, through its PAW file."], "structure_in_HSE06": {"in_words": "One C lies on a 4-fold site of O, with 4 Al at 1.94 to 2.09 Å.", "atoms_as_element_x_y_z_spin": ["C 0.00 0.00 0.00 1.43", "Al 1.70 0.00 0.93 0.03", "Al -0.85 -1.47 -0.93 0.03", "Al -0.84 1.32 -1.39 0.06", "Al -0.72 1.39 1.39 0.06", "O -2.22 1.34 -0.02 0.06"]}, "spin_on_all_atoms_by_element": {"HSE06": {"Al": 0.2, "C": 1.43, "O": 0.36}, "DD-PBE0": {"Al": 0.2, "C": 1.45, "O": 0.35}, "r²SCAN": {"Al": 0.19, "C": 1.43, "O": 0.39}, "PBEsol": {"Al": 0.21, "C": 1.35, "O": 0.44}}, "isotopes": {"¹³C": {"I": "1/2", "γ/2π_MHz/T": 10.708, "natural_abundance_percent": 1.07, "tests_on_radicals": {"with s-like spin": {"all_electron_a_in_HSE06_MHz": 288, "VASP's_error_percent": {"HSE06": 1, "r²SCAN": 9, "PBEsol": 5}}, "with pure p spin": {"all_electron_a_in_HSE06_MHz": 83.2, "VASP's_error_percent": {"HSE06": 5, "r²SCAN": 40, "PBEsol": 19}}, "VASP's_error_in_b_in_HSE06_percent": 3}}, "²⁷Al": {"I": "5/2", "γ/2π_MHz/T": 11.103, "Q_barn": 0.1466, "natural_abundance_percent": 100.0, "tests_on_radicals": {"with s-like spin": {"all_electron_a_in_HSE06_MHz": 640, "VASP's_error_percent": {"HSE06": -1, "r²SCAN": -5, "PBEsol": 0}}, "with pure p spin": {"all_electron_a_in_HSE06_MHz": -118, "VASP's_error_percent": {"HSE06": 4, "r²SCAN": 11, "PBEsol": -4}}, "VASP's_error_in_b_in_HSE06_percent": 0}}, "¹⁷O": {"I": "5/2", "γ/2π_MHz/T": -5.774, "Q_barn": -0.0256, "natural_abundance_percent": 0.038, "tests_on_radicals": {"with s-like spin": {"all_electron_a_in_HSE06_MHz": -275, "VASP's_error_percent": {"HSE06": 3, "r²SCAN": 15, "PBEsol": 6}}, "with pure p spin": {"all_electron_a_in_HSE06_MHz": -58.8, "VASP's_error_percent": {"HSE06": 5, "r²SCAN": 69, "PBEsol": 19}}, "VASP's_error_in_b_in_HSE06_percent": 2}}}, "about_the_shells": "No symmetry was imposed on the runs. The approximate point group has those of the crystal's operations that keep the nearby atoms within 0.07 Å (0.2 Å in a flexible network, if its bonds match), and the main spins and their couplings within 15%, in HSE06 or on a mesh if one was run. Spins and tensors are averaged over it, since the supercell and its k-point often have less symmetry than the defect. Where they split like nuclei by more than that, the group found is too low. A shell is the nuclei of one element that lie about as far from the defect's middle and whose principal values match within about 5% of the largest, by symmetry or by chance. Its values are their mean, and its place, neighbours and axis are those of one of them. Only the defect's own atoms, those with the most spin and the most strongly coupled are given, and none that lies nearly as close to the defect's image in the next cell. The values are for one frozen structure, whose spin can be gathered on fewer atoms than ESR finds. A real centre that hops or tunnels between like distortions shows their average, and one on another of the host's sites may differ.", "approximate_point_group": "C2", "shells": [{"nucleus": "¹³C", "count": 1, "role": "the defect's own and the one with the most spin in HSE06", "place_Å": "0.00 0.00 0.00", "neighbours": "4 Al at 1.94 to 2.09 Å", "spin_on_each_atom": {"HSE06": 1.432, "DD-PBE0": 1.448, "r²SCAN": 1.428, "PBEsol": 1.352}, "spin_in_its_sphere_in_HSE06": {"s": 0.032, "p": 0.756}, "isotropic_a_MHz": {"r²SCAN": 72.5}, "core's_part_of_a_in_HSE06_MHz": -77.6, "axial_b_MHz": {"HSE06": -34.8, "DD-PBE0": -35.0, "r²SCAN": -35.1, "PBEsol": -32.3}, "principal_values_in_HSE06_MHz": [57.8, 51.4, -49.7], "axis_of_b_in_HSE06": "0.63 0.36 0.69"}, {"nucleus": "²⁷Al", "count": 2, "place_Å": "-0.72 1.39 1.39", "from_the_nearest_atom_with_the_most_spin_Å": 2.09, "neighbours": "5 O at 1.83 to 2.06 Å and 1 C at 2.09 Å", "spin_on_each_atom": {"HSE06": 0.064, "DD-PBE0": 0.064, "r²SCAN": 0.06, "PBEsol": 0.062}, "spin_in_its_sphere_in_HSE06": {"s": 0.009, "p": 0.021, "d": 0.014}, "isotropic_a_MHz": {"HSE06": 37.8, "DD-PBE0": 38.1, "r²SCAN": 35.9, "PBEsol": 39.7}, "axial_b_MHz": {"HSE06": 6.39, "DD-PBE0": 6.46, "r²SCAN": 6.11, "PBEsol": 6.0}, "principal_values_in_HSE06_MHz": [50.6, 31.5, 31.3], "axis_of_b_in_HSE06": "-0.28 0.70 0.66", "quadrupole_coupling_eQVzz/h_MHz": {"HSE06": -3.91, "DD-PBE0": -3.87, "r²SCAN": -3.92, "PBEsol": -4.16}, "η_in_HSE06": 0.97}, {"nucleus": "¹⁷O", "count": 2, "place_Å": "-2.22 1.34 -0.02", "from_the_nearest_atom_with_the_most_spin_Å": 2.6, "neighbours": "4 Al at 1.85 to 2.06 Å", "spin_on_each_atom": {"HSE06": 0.056, "DD-PBE0": 0.054, "r²SCAN": 0.058, "PBEsol": 0.062}, "spin_in_its_sphere_in_HSE06": {"s": 0.004, "p": 0.044}, "isotropic_a_MHz": {"HSE06": -15.2, "DD-PBE0": -15.7, "r²SCAN": -16.3, "PBEsol": -13.2}, "core's_part_of_a_in_HSE06_MHz": 3.55, "axial_b_MHz": {"HSE06": -4.75, "DD-PBE0": -4.65, "r²SCAN": -4.99, "PBEsol": -5.04}, "principal_values_in_HSE06_MHz": [-24.7, -10.6, -10.3], "axis_of_b_in_HSE06": "0.89 -0.45 0.00", "quadrupole_coupling_eQVzz/h_MHz": {"HSE06": 2.39, "DD-PBE0": 2.38, "r²SCAN": 2.29, "PBEsol": 2.26}, "η_in_HSE06": 0.36}, {"nucleus": "¹⁷O", "count": 2, "place_Å": "0.86 1.45 -2.16", "from_the_nearest_atom_with_the_most_spin_Å": 2.74, "neighbours": "4 Al at 1.86 to 1.98 Å", "spin_on_each_atom": {"HSE06": 0.04, "DD-PBE0": 0.038, "r²SCAN": 0.041, "PBEsol": 0.045}, "spin_in_its_sphere_in_HSE06": {"s": 0.003, "p": 0.028}, "isotropic_a_MHz": {"HSE06": -12.0, "DD-PBE0": -12.3, "r²SCAN": -13.1, "PBEsol": -11.1}, "core's_part_of_a_in_HSE06_MHz": 2.23, "axial_b_MHz": {"HSE06": -3.17, "DD-PBE0": -3.11, "r²SCAN": -3.37, "PBEsol": -3.46}, "principal_values_in_HSE06_MHz": [-18.4, -8.91, -8.78], "axis_of_b_in_HSE06": "-0.30 -0.56 0.77", "quadrupole_coupling_eQVzz/h_MHz": {"HSE06": 2.26, "DD-PBE0": 2.26, "r²SCAN": 2.14, "PBEsol": 2.1}, "η_in_HSE06": 0.45}, {"nucleus": "¹⁷O", "count": 2, "place_Å": "2.35 -1.52 0.02", "from_the_nearest_atom_with_the_most_spin_Å": 2.8, "neighbours": "4 Al at 1.85 to 1.98 Å", "spin_on_each_atom": {"HSE06": 0.033, "DD-PBE0": 0.032, "r²SCAN": 0.035, "PBEsol": 0.039}, "spin_in_its_sphere_in_HSE06": {"s": 0.002, "p": 0.025}, "isotropic_a_MHz": {"HSE06": -7.07, "DD-PBE0": -7.35, "r²SCAN": -7.8, "PBEsol": -5.86}, "core's_part_of_a_in_HSE06_MHz": 2.1, "axial_b_MHz": {"HSE06": -2.93, "DD-PBE0": -2.85, "r²SCAN": -3.22, "PBEsol": -3.29}, "principal_values_in_HSE06_MHz": [-12.9, -4.17, -4.12], "axis_of_b_in_HSE06": "0.76 -0.64 0.13", "quadrupole_coupling_eQVzz/h_MHz": {"HSE06": 2.38, "DD-PBE0": 2.4, "r²SCAN": 2.24, "PBEsol": 2.15}, "η_in_HSE06": 0.4}, {"nucleus": "¹⁷O", "count": 2, "place_Å": "0.91 -1.29 2.21", "from_the_nearest_atom_with_the_most_spin_Å": 2.72, "neighbours": "4 Al at 1.85 to 1.98 Å", "spin_on_each_atom": {"HSE06": 0.03, "DD-PBE0": 0.028, "r²SCAN": 0.033, "PBEsol": 0.037}, "spin_in_its_sphere_in_HSE06": {"s": 0.001, "p": 0.023}, "isotropic_a_MHz": {"HSE06": -5.31, "DD-PBE0": -5.5, "r²SCAN": -5.91, "PBEsol": -4.47}, "core's_part_of_a_in_HSE06_MHz": 1.92, "axial_b_MHz": {"HSE06": -2.68, "DD-PBE0": -2.58, "r²SCAN": -2.98, "PBEsol": -3.14}, "principal_values_in_HSE06_MHz": [-10.7, -2.7, -2.57], "axis_of_b_in_HSE06": "0.40 -0.44 0.80", "quadrupole_coupling_eQVzz/h_MHz": {"HSE06": 2.58, "DD-PBE0": 2.61, "r²SCAN": 2.44, "PBEsol": 2.32}, "η_in_HSE06": 0.33}, {"nucleus": "²⁷Al", "count": 2, "place_Å": "1.70 0.00 0.93", "from_the_nearest_atom_with_the_most_spin_Å": 1.94, "neighbours": "5 O at 1.86 to 1.99 Å and 1 C at 1.94 Å", "spin_on_each_atom": {"HSE06": 0.032, "DD-PBE0": 0.032, "r²SCAN": 0.026, "PBEsol": 0.032}, "spin_in_its_sphere_in_HSE06": {"s": 0.001, "p": 0.007, "d": 0.009}, "isotropic_a_MHz": {"HSE06": 3.11, "DD-PBE0": 3.13, "r²SCAN": -2.01, "PBEsol": 2.87}, "axial_b_MHz": {"HSE06": 3.54, "DD-PBE0": 3.58, "r²SCAN": 3.21, "PBEsol": 3.34}, "principal_values_in_HSE06_MHz": [10.2, -0.89, 0.02], "axis_of_b_in_HSE06": "0.75 0.14 0.65", "quadrupole_coupling_eQVzz/h_MHz": {"HSE06": -10.5, "DD-PBE0": -10.5, "r²SCAN": -10.5, "PBEsol": -10.5}, "η_in_HSE06": 0.25}, {"nucleus": "¹⁷O", "count": 2, "place_Å": "2.56 1.37 0.02", "from_the_nearest_atom_with_the_most_spin_Å": 2.91, "neighbours": "4 Al at 1.86 to 1.95 Å", "spin_on_each_atom": {"HSE06": 0.013, "DD-PBE0": 0.012, "r²SCAN": 0.013, "PBEsol": 0.015}, "spin_in_its_sphere_in_HSE06": {"s": 0.001, "p": 0.009}, "isotropic_a_MHz": {"HSE06": -2.93, "DD-PBE0": -2.97, "r²SCAN": -3.11, "PBEsol": -2.58}, "core's_part_of_a_in_HSE06_MHz": 0.78, "axial_b_MHz": {"HSE06": -1.31, "DD-PBE0": -1.28, "r²SCAN": -1.41, "PBEsol": -1.44}, "principal_values_in_HSE06_MHz": [-5.55, -1.64, -1.59], "axis_of_b_in_HSE06": "0.83 0.54 0.11", "quadrupole_coupling_eQVzz/h_MHz": {"HSE06": 2.36, "DD-PBE0": 2.36, "r²SCAN": 2.25, "PBEsol": 2.21}, "η_in_HSE06": 0.69}], "zero_field_splitting": {"about": "It's for H = D(Sz² − S(S+1)/3) + E(Sx² − Sy²), and has only the electrons' magnetic dipole interaction, in one spin-polarised determinant. That leaves out spin–orbit coupling, which matters beside heavier atoms, or where two spins share one atom or a diatomic. It isn't corrected for spin contamination, which can change it by tens of per cent. A D or an E under about 150 MHz can be wholly the supercell's, and where E is near D/3, D's sign means little. Unless symmetry makes it zero, a small E beside a large D is rough, and is given only as a bound. It missed its check against 8 measured centres in diamond, SiC and h-BN: HSE06's median error in D's size was 42%, with 6 too large, and PBEsol's was 23%.", "D_MHz": {"HSE06": 20947, "DD-PBE0": 21390, "r²SCAN": 21836, "PBEsol": 18345}, "size_of_E_MHz": {"HSE06": "under 270", "DD-PBE0": "under 270", "r²SCAN": "under 310", "PBEsol": "under 250"}, "axis_in_HSE06": "0.63 0.37 0.68"}, "agreement_between_methods": {"about": "Each is against HSE06. The overlap is 1 − Σ|s − s′|/Σ(|s| + |s′|) over all atoms, and is 1 where their spins are the same. The counts and the mean are over the shells above that have a principal value of 5 MHz or more in HSE06, and the mean is of the changes' sizes, in the principal value whose axis lies nearest to that of HSE06's largest.", "DD-PBE0": {"overlap_of_the_atoms'_spins": 0.99, "shells_with_the_same_sign_of_a": "8 of 8", "same_strongest_shell": true, "mean_change_in_the_largest_principal_value_percent": 1}, "r²SCAN": {"overlap_of_the_atoms'_spins": 0.99, "shells_with_the_same_sign_of_a": "7 of 8", "same_strongest_shell": true, "mean_change_in_the_largest_principal_value_percent": 25}, "PBEsol": {"overlap_of_the_atoms'_spins": 0.96, "shells_with_the_same_sign_of_a": "8 of 8", "same_strongest_shell": true, "mean_change_in_the_largest_principal_value_percent": 4}}, "host_crystal": {"space_group": "R-3c", "primitive_cell_Å": ["-4.7596 0.0000 0.0000", "2.3798 -4.1219 0.0000", "-2.3798 1.3740 4.3321"], "supercell_matrix": [[-2, -3, -1], [0, 2, -1], [3, 0, -1]], "nearest_image_Å": 12.7}, "run_times": ["a rough start in PBEsol or PBEsol+U, an HSE06 relaxation, and the couplings in HSE06 and then in the three other methods, in VASP (190 atoms): 4,212 s on 16 vCPUs (AMD EPYC).", "a rough start in PBEsol or PBEsol+U and an HSE06 relaxation of the other state, in VASP (190 atoms): 2,089 s on 16 vCPUs (AMD EPYC)."]}